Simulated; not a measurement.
{"conductor": "TiSi2 (C54)", "space_group": "Fddd", "grain_boundary": "asymmetric 82° boundary (-1 3 -2)/(-1 0 1)", "guest": "Si in place of Ti", "series": ["Si in place of Ti at the asymmetric 82° boundary (-1 3 -2)/(-1 0 1) of TiSi2 (C54)", "2.48 guests per nm² at the asymmetric 82° boundary (-1 3 -2)/(-1 0 1) of TiSi2 (C54)"], "method_of_the_energies": "Plane-wave PAW DFT in our DFT code, at 0 K, without vibrations or spin–orbit coupling. The periodic cell has 186 atoms, and two boundaries about 16 Å apart, which an inversion makes alike. r²SCAN relaxed its atoms (to 0.015 eV/Å, on a coarser mesh, and without the program's test for saddles) and its third vector. The energies are single points on a mesh of 24 k-points in the whole zone, in a single layer along the normal, with a Gaussian smearing of 0.15 eV extrapolated to none, and with the search for lower electronic states on. Those in PBEsol and RPBE are on r²SCAN's structures, scaled evenly to each method's own bulk volume. The plane waves fade out smoothly around 450 eV in r²SCAN, 450 eV in PBEsol and 450 eV in RPBE. The segregation energy is the mean cost of moving a guest to the boundary from the perfect crystal, so a negative one favours the boundary. In the perfect crystal the guest is the same antisite, which needn't be the way in which the crystal takes up that excess. That cell is fixed, and has 144 sites and 66 k-points. Any of the host's formula units that are gained or lost count at the bulk's energy. The clean boundary has the same cutoffs and k-points.", "method_of_the_resistance": "Landauer transmission at zero bias between two semi-infinite perfect crystals, from plane-wave PAW DFT in our DFT code, in r²SCAN, PBEsol and LAK (the meta-GGA of Lebeda, Aschebrock and Kümmel), all on one structure. The junction's potential comes from a slab of 261 atoms, with about 15 Å or more of each crystal, k-points that span 38 Å or more, a Gaussian smearing of 0.1 eV and no search for lower electronic states. Each crystal's potential comes from a bulk run of its own. The plane waves fade out smoothly around 360 eV in r²SCAN, 330 eV in PBEsol and 570 eV in LAK. The conductance per area, G, is averaged over the electrons' energies at 300 K, with the atoms at rest, and is summed over 62 inequivalent k-points in r²SCAN, on a fixed mesh of 12×10. With G₁ and G₂ the perfect crystals' ballistic conductances, the specific resistance is 1/G − (1/G₁ + 1/G₂)/2, a formula that takes the arriving electrons' directions to be randomised. 1 fΩ m² is 10⁻¹⁵ Ω m². The junction is one boundary of the periodic cell, cut midway to the next on each side, and not relaxed again. The program's second, refined self-consistent run was left out.", "structure_found_by": "The clean boundary is the lowest that r²SCAN relaxed after a search on learned potentials. Each of its repeats was given 2 guests. 4 independent searches, and one more from their best, made 15,674 trials on the learned PET-MAD-XS, many with annealing, that varied the guests' places and the host's atoms. The learned PET-MAD ranked the best, and another learned potential annealed the lowest again. r²SCAN relaxed 11 candidates, and this is the lowest that ended soundly, as the relaxation's mesh ranked them. No larger repeat was tried, and the search kept the boundary to a layer about 10 Å thick. The host could rebuild, so the added resistance includes any change of the host's own form, and the segregation energy any gain that the clean boundary's search had missed. A guest here is one more Si atom and one Ti atom fewer, on no fixed site.", "tests": "For three lone O and C atoms at such boundaries in Ru and Cu, finer meshes at the boundary changed the segregation energy by at most 0.025 eV (2.5%). A finer sum over k-points, with 15 Å of each crystal in place of 11, changed the added resistance by at most 3% of itself. Thicker grains weren't tested with a guest. Without one, grains about 1.7 times as thick changed the resistance by 7% in MoSi2, by 4% in Cu and by under 2% in seven other conductors. On 15 ordered grain boundaries in 11 conductors, 25 Å of each crystal in the slab changed the resistance by at most 0.5%. As a second code, SIESTA with TBtrans repeated 21 of our smaller general boundaries and faults in PBEsol, on the same structures and by the same formula. Of those, 9 had guests, and all were drawn at random. Our DFT code's whole resistance differed from SIESTA's by a median 0.9%, and by at most 19%.", "lab_check": "We found no usable measurement of what a known amount of an impurity adds to a boundary's resistance. On elemental metals' clean boundaries this method missed its lab check, as in earlier studies, since real polycrystals resisted up to several times as much. These energies haven't been compared with measurements.", "geometry": {"chosen": "At random, from the boundaries with unlike planes on the two sides that fit a small periodic cell, are turned by over 15° and lie over 10° from a symmetric one. It stands for a general boundary, but isn't a draw from a real film's.", "lower grain": {"plane": "(-1 3 -2)", "along_x": "[-3 -1 0]"}, "upper grain": {"plane": "(-1 0 1)", "along_x": "[0 -1 0]"}, "disorientation_deg": 82, "that_smallest_equivalent_rotation's_axis_from_the_boundary's_normal_deg": 90, "largest_strain_of_either_grain_in_the_plane_percent": 0.24, "r²SCAN_lattice_constants_A": [4.779, 8.228, 8.521]}, "doubts": ["The added resistance includes any change of the host's own form, which wasn't told apart from the guests' effect."], "guests_per_nm2": 2.48, "Si_atoms_beyond_the_formula's_per_nm2": 7.4, "segregation_energy_eV": {"r²SCAN": -2.3, "PBEsol": -1.86, "RPBE": -2.0}, "resistance": {"r²SCAN": {"specific_resistance_fOhm_m2": 2.23, "conductance_per_fOhm_m2": 0.2634, "perfect_crystal's_ballistic_conductance_per_fOhm_m2": {"lower grain": 0.629, "upper grain": 0.645}, "percent_of_channels_reflected": {"lower grain": 58.1, "upper grain": 59.2}, "percent_that_must_reflect_for_want_of_a_channel_at_the_same_wavevector_of_this_cell": {"lower grain": 8.0, "upper grain": 10.0}, "change_in_the_resistance_on_every_other_k_point_percent": 0.6}, "PBEsol": {"specific_resistance_fOhm_m2": 2.25, "conductance_per_fOhm_m2": 0.2617, "perfect_crystal's_ballistic_conductance_per_fOhm_m2": {"lower grain": 0.629, "upper grain": 0.645}, "percent_of_channels_reflected": {"lower grain": 58.4, "upper grain": 59.4}, "percent_that_must_reflect_for_want_of_a_channel_at_the_same_wavevector_of_this_cell": {"lower grain": 7.0, "upper grain": 10.0}, "change_in_the_resistance_on_every_other_k_point_percent": 1.1}, "LAK": {"specific_resistance_fOhm_m2": 2.19, "conductance_per_fOhm_m2": 0.2665, "perfect_crystal's_ballistic_conductance_per_fOhm_m2": {"lower grain": 0.634, "upper grain": 0.649}, "percent_of_channels_reflected": {"lower grain": 58.0, "upper grain": 58.9}, "percent_that_must_reflect_for_want_of_a_channel_at_the_same_wavevector_of_this_cell": {"lower grain": 8.0, "upper grain": 10.0}, "change_in_the_resistance_on_every_other_k_point_percent": 0.6}}, "its_range_across_methods_as_percent_of_their_mean": 2.6, "resistivity_that_one_such_boundary_across_a_line_every_10_nm_would_add_uOhm_cm": {"r²SCAN": 22.3, "PBEsol": 22.5, "LAK": 21.9}, "the_clean_boundary": {"r²SCAN_energy_J_m2": 1.03, "specific_resistance_fOhm_m2": {"r²SCAN": 2.01, "PBEsol": 2.01, "LAK": 1.97}}, "added_resistance": {"fOhm_m2": {"r²SCAN": 0.22, "PBEsol": 0.24, "LAK": 0.22}, "as_percent_of_the_clean": {"r²SCAN": 10.9, "PBEsol": 11.9, "LAK": 11.1}, "agreement": "Every method has the resistance rise.", "fOhm_m2_on_every_other_k_point": {"r²SCAN": 0.18, "PBEsol": 0.21, "LAK": 0.18}}, "the_boundary": {"about": "In r²SCAN, against the perfect crystal with as many atoms, so that the excess volume and the changes in pairs include the change of composition. An atom is disturbed if its dozen or so nearest neighbours lie, as a root mean square, over 0.25 Å from their places on either side, where one of the wrong element counts as missing. A guest's neighbours reach to 1.25 times its shortest bond to another element, allowing for the atoms' sizes.", "the_guest_in_the_bulk": {"sort": "in an atom's place", "neighbours_A": [["Si", 2.43], ["Si", 2.5], ["Si", 2.52], ["Si", 2.65], ["Si", 2.66], ["Si", 2.66], ["Ti", 2.77], ["Si", 2.8], ["Ti", 2.89]], "Voronoi_volume_A3": 14.7, "Bader_charge_e": -0.06}, "host's_atoms_gained_by_each_repeat": 3, "with_the_guests": {"repeat's_area_A2": 80.5, "excess_volume_A3_per_A2": 0.16, "disturbed_atoms_per_nm2": 41.0, "thickness_of_their_layer_A": 6.5, "change_in_pairs_within_2.99_A_per_nm2": {"Si–Si": 16.1, "Si–Ti": -27.3, "Ti–Ti": 0.0}, "shortest_distances_A": {"Si–Si": {"here": 2.34, "in_the_bulk": 2.52}, "Si–Ti": {"here": 2.39, "in_the_bulk": 2.55}, "Ti–Ti": {"here": 3.0, "in_the_bulk": 3.19}}, "roomiest_hole's_distance_to_its_atoms_A": {"here": 2.4, "in_the_bulk": 1.74}}, "clean": {"repeat's_area_A2": 80.5, "excess_volume_A3_per_A2": 0.04, "disturbed_atoms_per_nm2": 29.8, "thickness_of_their_layer_A": 3.9, "change_in_pairs_within_2.99_A_per_nm2": {"Si–Si": 1.2, "Si–Ti": -9.9, "Ti–Ti": 3.7}, "shortest_distances_A": {"Si–Si": {"here": 2.42, "in_the_bulk": 2.52}, "Si–Ti": {"here": 2.44, "in_the_bulk": 2.55}, "Ti–Ti": {"here": 2.93, "in_the_bulk": 3.19}}, "roomiest_hole's_distance_to_its_atoms_A": {"here": 2.03, "in_the_bulk": 1.74}}}, "structure": {"repeat_in_the_plane_A": [[8.2465, 0.0, 0.0], [0.0123, 9.7648, 0.0]], "lower_crystal": {"fills_the_heights_below_A": 0.0, "vectors_A": [[-8.2465, 0.0, 0.0], [-0.0123, -9.7648, 0.0], [-2.0619, -4.3021, 1.0387]], "atoms_A": [["Ti", -2.049, 8.834, 0.52], ["Ti", 0.011, 6.394, 0.518], ["Si", 2.733, 3.386, -0.493], ["Si", 1.404, 4.518, 1.532], ["Si", 1.391, 5.218, -1.585], ["Si", -1.368, 7.568, 2.622]]}, "atoms_between_A": [["Si", 5.516, 6.397, 0.506], ["Si", 3.46, 8.832, 0.517], ["Ti", 0.012, 6.419, 0.541], ["Ti", 6.192, 8.847, 0.551], ["Si", 0.68, 8.876, 0.571], ["Si", 2.735, 6.419, 0.579], ["Si", 1.399, 4.499, 1.491], ["Si", 3.464, 2.055, 1.508], ["Ti", 4.146, 4.502, 1.517], ["Ti", 6.206, 2.075, 1.535], ["Si", 6.876, 4.528, 1.539], ["Si", 0.69, 2.083, 1.559], ["Si", 1.402, 7.576, 2.577], ["Si", 7.587, 0.221, 2.616], ["Ti", 4.123, 7.581, 2.622], ["Si", 6.864, 7.59, 2.644], ["Si", 4.801, 0.275, 2.646], ["Ti", 2.075, 0.26, 2.674], ["Si", 5.53, 5.632, 3.485], ["Si", 7.62, 3.187, 3.528], ["Si", 2.734, 5.669, 3.558], ["Ti", 0.009, 5.686, 3.597], ["Ti", 2.114, 3.231, 3.606], ["Si", 4.861, 3.22, 3.615], ["Si", 5.449, 8.789, 4.701], ["Si", 3.502, 1.406, 4.736], ["Ti", 0.013, 8.733, 4.763], ["Ti", 6.25, 1.402, 4.764], ["Si", 0.714, 1.454, 4.788], ["Si", 2.73, 8.823, 4.86], ["Si", 1.488, 6.765, 5.44], ["Si", 6.679, 6.839, 5.442], ["Ti", 4.087, 6.796, 5.513], ["Si", 3.643, 4.3, 5.542], ["Si", 0.589, 4.286, 5.552], ["Ti", 6.234, 4.413, 5.656], ["Si", 7.623, 2.581, 6.816], ["Ti", 2.14, 2.704, 6.847], ["Si", 1.478, 0.196, 6.919], ["Ti", 4.19, 0.212, 6.922], ["Si", 6.949, 0.225, 6.929], ["Si", 4.878, 2.718, 7.031], ["Si", 8.191, 7.829, 7.195], ["Si", 2.133, 5.282, 7.282], ["Si", 7.504, 5.578, 7.537], ["Si", 4.904, 7.589, 7.619], ["Si", 2.823, 1.373, 8.937], ["Ti", 0.152, 1.475, 8.955], ["Ti", 6.394, 3.861, 8.97], ["Si", 3.724, 3.765, 8.992], ["Si", 0.745, 3.978, 9.0], ["Si", 5.728, 1.429, 9.005], ["Si", 3.303, 6.301, 9.033], ["Si", 3.406, 8.732, 9.045], ["Ti", 6.435, 8.829, 9.116], ["Si", 0.827, 8.764, 9.164], ["Si", 5.999, 6.364, 9.381], ["Si", 7.853, 7.515, 10.993], ["Ti", 2.304, 2.784, 11.007], ["Si", 1.536, 5.231, 11.029], ["Ti", 4.317, 0.321, 11.029], ["Ti", 4.353, 5.172, 11.038], ["Ti", 2.309, 7.654, 11.06], ["Si", 5.101, 2.74, 11.085], ["Si", 7.76, 2.692, 11.093], ["Si", 1.542, 0.356, 11.123], ["Si", 7.147, 0.267, 11.147], ["Si", 7.167, 5.08, 11.169], ["Si", 5.043, 7.662, 11.203], ["Si", 3.013, 4.004, 13.142], ["Si", 3.631, 1.566, 13.148], ["Ti", 0.246, 4.024, 13.153], ["Ti", 0.239, 8.888, 13.155], ["Si", 3.034, 8.886, 13.166], ["Si", 3.638, 6.435, 13.167], ["Si", 5.701, 4.028, 13.171], ["Ti", 6.45, 6.468, 13.179], ["Ti", 6.411, 1.586, 13.181], ["Si", 0.981, 6.464, 13.183], ["Si", 0.955, 1.582, 13.2], ["Si", 5.733, 8.91, 13.207], ["Ti", 4.359, 2.846, 15.23], ["Ti", 2.314, 5.289, 15.234], ["Ti", 4.363, 7.729, 15.238], ["Ti", 2.302, 0.413, 15.239], ["Si", 7.762, 0.413, 15.244], ["Si", 1.589, 7.732, 15.244], ["Si", 5.092, 5.288, 15.249], ["Si", 7.767, 5.294, 15.249], ["Si", 7.149, 2.855, 15.254], ["Si", 1.583, 2.854, 15.256], ["Si", 7.154, 7.741, 15.259], ["Si", 5.078, 0.409, 15.262]], "upper_crystal": {"fills_the_heights_above_A": 16.286, "vectors_A": [[0.0062, 4.8824, 0.0], [-8.2465, 0.0, 0.0], [4.1222, -1.1683, 2.0842]], "atoms_A": [["Ti", 6.43, 4.126, 17.329], ["Ti", 8.487, 1.685, 17.328], ["Si", 11.887, -0.756, 17.329], ["Si", 9.206, -0.757, 17.329], ["Si", 11.27, 1.685, 17.328], ["Si", 5.704, 1.685, 17.329]]}}, "run_times": ["search for the boundary's low forms, on the learned potentials PET-MAD-XS and PET-MAD, 5 runs: 5,434 to 5,500 s each on 32 vCPUs (AMD EPYC, Intel Xeon).", "anneals by molecular dynamics, and relaxations with a learned potential, and not DFT (186 atoms): 585 s on one shared H100.", "r²SCAN relaxation of a form of the boundary, in our DFT code, 11 runs (186 atoms): 12 to 19 s each on one H100.", "r²SCAN relaxation of the guest in the perfect crystal, in our DFT code (144 atoms): 134 s on 16 vCPUs (AMD EPYC).", "r²SCAN single point of the perfect supercell, in our DFT code (144 atoms): 38 s on 16 vCPUs (AMD EPYC).", "r²SCAN single point of the guest in the perfect crystal, in our DFT code (144 atoms): 46 s on one H100.", "r²SCAN single point of the perfect supercell, in our DFT code (144 atoms): 354 s on 32 vCPUs (AMD EPYC).", "PBEsol relaxation of the bulk, in our DFT code (6 atoms): 30 s on 16 vCPUs (AMD EPYC).", "PBEsol single point of the guest in the perfect crystal, in our DFT code (144 atoms): 30 s on one H100.", "PBEsol single point of the perfect supercell, in our DFT code (144 atoms): 306 s on 32 vCPUs (Intel Xeon).", "RPBE relaxation of the bulk, in our DFT code (6 atoms): 29 s on 16 vCPUs (AMD EPYC).", "RPBE single point of the guest in the perfect crystal, in our DFT code (144 atoms): 29 s on one H100.", "RPBE single point of the perfect supercell, in our DFT code (144 atoms): 23 s on one H100.", "r²SCAN single point of the bicrystal with its guests, in our DFT code (186 atoms): 39 s on one H100.", "r²SCAN single points of the grains' perfect crystals, in our DFT code (6 atoms): 16 s on one H200.", "PBEsol single point of the bicrystal with its guests, in our DFT code (186 atoms): 21 s on one H100.", "PBEsol single points of the grains' perfect crystals, in our DFT code (6 atoms): 14 s on one H200.", "RPBE single point of the bicrystal with its guests, in our DFT code (186 atoms): 23 s on one H100.", "RPBE single points of the grains' perfect crystals, in our DFT code (6 atoms): 15 s on one H200.", "r²SCAN single point of the bicrystal, in our DFT code (180 atoms): 30 s on one H200.", "PBEsol single point of the bicrystal, in our DFT code (180 atoms): 22 s on one H200.", "RPBE single point of the bicrystal, in our DFT code (180 atoms): 23 s on one H200.", "r²SCAN transmission in our DFT code, 2 runs (258 to 261 atoms): 66 to 79 s each on one H100.", "PBEsol transmission in our DFT code, 2 runs (258 to 261 atoms): 64 to 71 s each on one H100.", "LAK transmission in our DFT code, 2 runs (258 to 261 atoms): 111 to 131 s each on one H100."]}